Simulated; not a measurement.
{"formula": "Ca3SiO", "space_group": "Pnma", "property": "point defect", "of": {"defect": "N on Si's site"}, "method": {"name": "HSE06 supercell at one k-point, with the atoms held where r²SCAN left them after a search in PBEsol, and corrected for its size", "program": "VASP 6.6.1, with our DFT code for the band gap and the permittivities, and pydefect 0.10.1 for the correction", "known_error": "Twenty donors' levels were 0.13 eV from measured ones on average, but the eight deeper than 0.1 eV were 0.3 off and the worst 1.2."}, "notes": ["Only the nearest neighbours are listed, so longer bonds may be left out."], "caution": "Some of these results are doubtful; see the notes after them.", "values": {"host_band_gap_eV": 0.61, "stable_charges": [1, 0], "transition_levels": [{"charges": "+1/0", "above_valence_band_eV": 0.46, "below_conduction_band_eV": 0.15}]}, "structure": {"cell": {"a": 6.638, "b": 9.396, "c": 6.656}, "sites": [["Ca", "4c", -0.0016, 0.25, 0.035], ["Ca", "8d", 0.2366, 0.5177, 0.2634], ["Si", "4c", 0.0055, 0.25, 0.5009], ["O", "4a", 0, 0, 0]], "relaxed_in": "r²SCAN", "starting_structure": "a measured one from the Crystallography Open Database"}, "ground_state": {"method": "r²SCAN", "program": "our DFT code", "energy_above_hull_meV_per_atom": 0, "magnetic_order": "none"}, "notes_on_the_results": {"notes": ["Charges from +1 to −1 were calculated, in a supercell of 80 atoms whose images lie 13.3 Å apart. There, at one mean-value k-point, away from Γ, VASP relaxed eleven defect structures with PBEsol, and then, with r²SCAN, the best at each charge that the defect held. A relaxation stops, often at its first step in the second functional, once it is predicted to gain under 4 meV more in the first or 8 meV in the second, and that gain is counted. One that runs out of steps may have up to 50 meV left. The size correction (after Kumagai and Oba) uses a static permittivity of 28 to 32 by axis, from our DFT code's perturbation theory with r²SCAN. That functional gives this crystal a direct gap of only 0.33 eV, so the permittivity is a rough one, from a coarse k-mesh that avoids the points of high symmetry.", "VASP then ran HSE06 on three of the defect's structures and on the perfect cell, with the atoms held. Those are the states that were stable in r²SCAN or might become so, and the hybrid hasn't tested any other charge. The valence-band top is the perfect cell's highest level, moved by r²SCAN's step from its k-point to the true top, and the gap of 0.6 eV is HSE06's by our DFT code.", "As the Fermi level rises through the gap, the defect's charge goes from +1 to 0. (+1/0) lies 0.46 eV above the valence-band top and 0.15 eV below the conduction-band bottom. No negative state was found to be stable in the gap (though the crossing (0/−1) lies only 0.22 eV inside the conduction band).", "Counting from the valence-band top, the study from r²SCAN's energies, in the same gap, has (+1/0) at 0.43 eV.", "At a charge of +1, it has 6 Ca at 2.43 to 3.12 Å, where Si had 12 Ca at 3.10 to 3.56 Å (of which 6 Ca are now 3.90 to 4.36 Å away), and lies 1.0 Å off the site. At a charge of 0, with one unpaired electron and 43% of the atoms' spin on one N, it has 5 Ca at 2.38 to 2.41 Å, where Si had 12 Ca at 3.10 to 3.56 Å (of which 7 Ca are now 3.66 to 4.74 Å away), and lies 1.4 Å off the site.", "The remaining notes are on the crystal's structure and ground state.", "In r²SCAN, a gap as narrow as this crystal's is often half the real one, or less."]}, "run_times": {"this_property": ["Our DFT code, r²SCAN single point (20 atoms, 24 k-points): 11 s on 4 vCPUs (AMD EPYC).", "Our DFT code, HSE06 single point (20 atoms, 32 k-points): 1.8 min on 16 vCPUs (AMD EPYC).", "Our DFT code, r²SCAN single point with band energies (20 atoms, 54 k-points, bands at 4 k-points): 20 s on 4 vCPUs (AMD EPYC).", "Our DFT code, r²SCAN DFPT permittivity and Born charges with their ground state (20 atoms, 24 k-points): 2.4 min on 16 vCPUs (AMD EPYC).", "Our DFT code, r²SCAN DFPT Γ-point phonons with their ground state (20 atoms, 24 k-points): 23 min on 16 vCPUs (AMD EPYC).", "pydefect, finite-size charge corrections, 12 runs: 2 to 4 s each on 4 vCPUs, summing to 30 s.", "Its runs, timed or not, include those on the perfect crystal, and the semilocal search for the defect's structures."]}}